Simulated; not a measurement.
{"formula": "ZnMoTeO6", "space_group": "P2_12_12", "property": "point defect", "of": {"defect": "Fe on Zn's site"}, "method": {"name": "r²SCAN+rVV10 supercell at one k-point, searched from several starting structures in PBEsol, relaxed in VASP, given its energies by single points in our DFT code, corrected for its size, and set against HSE06's band edges", "program": "VASP 6.6.1 for the supercells' structures, with our DFT code for their energies, our DFT code for the band edges and the permittivity, and pydefect 0.10.1 for the correction", "known_error": "Twenty-nine levels of Ti to Cu, nearly all in tetrahedral semiconductors, were 0.2 eV from measured ones on average, but both in gaps of over 3.5 eV were 0.8 too high; formation energies were 0.5 eV off for Schottky and Frenkel pairs, nearly all in halides, and a like calculation of neutral oxygen vacancies was 0.8 eV off. All those tests but the oxygen vacancies' had VASP's energies for the supercells, and not our DFT code's. The cells weren't relaxed again in our DFT code, which would usually change the energies only slightly. A capture's relaxation and emission peak are more sensitive to that."}, "notes": ["Charges from +4 to −2 were calculated, in a supercell of 72 atoms whose images lie 10.3 Å apart. There, at one mean-value k-point, away from Γ, VASP relaxed 38 defect structures with PBEsol, and then, with r²SCAN+rVV10, the best at each charge that the defect held. A relaxation stops, often at its first step in the second functional, once it is predicted to gain under 4 meV more in the first or 8 meV in the second, and that gain is counted. One that runs out of steps may have up to 50 meV left. The size correction (after Kumagai and Oba) uses a static permittivity of 7 to 23 by axis.", "The remaining notes are on the crystal's structure and ground state.", "In a wide-gap oxide of Ti, V, Nb, Ta, Mo or W, the gap in r²SCAN+rVV10 is typically 0 to 15% below the measured edge of absorption, by our tests."], "caution": "Some of these results are doubtful; see the notes after them.", "values": {"host_band_gap_eV": 4.13, "stable_charges": [3, 2, 1, 0], "transition_levels": [{"charges": "+3/+2", "above_valence_band_eV": 0.13, "below_conduction_band_eV": 4.0}, {"charges": "+2/+1", "above_valence_band_eV": 0.37, "below_conduction_band_eV": 3.76}, {"charges": "+1/0", "above_valence_band_eV": 2.71, "below_conduction_band_eV": 1.42}], "formation_energy_with_fermi_level_at_valence_band_top_eV": {"+4": -2.44, "+3": -2.75, "+2": -2.62, "+1": -2.25, "0": 0.46}, "formation_energy_with_fermi_level_in_mid_gap_eV": -0.18, "growth_for_these_energies": {"favours_the_defect": "most", "chemical_potentials_from_elements_at_0_K_eV": {"Fe": -1.81, "Zn": -2.07}, "in_equilibrium_with": ["the phases into which the crystal would decompose, in its place", "elemental Te", "solid TeO₂ from the Materials Project", "solid ZnMoO₄ from the Materials Project", "solid Fe₂O₃ from the Materials Project", "solid MoTe₂O₇ from the Materials Project"]}, "unpaired_electrons": {"+3": 3, "+2": 4, "+1": 5, "0": 4}, "capture_of_a_carrier": {"charge_before": 0, "captures": "hole", "zero_phonon_line_eV": 2.71, "relaxation_energy_eV": 0.68, "mean_phonon_energy_meV": 69, "huang_rhys_factor": 9.8, "classical_barrier_to_nonradiative_capture_eV": 1.53, "emission_peak_if_radiative_eV": 2.03, "emission_width_at_300_K_eV": 0.54}}, "structure": {"cell": {"a": 5.019, "b": 5.241, "c": 8.812}, "sites": [["Zn", "2a", 0, 0, 0.0237], ["Mo", "2b", 0, 0.5, 0.6892], ["Te", "2b", 0, 0.5, 0.2478], ["O", "4c", 0.1523, 0.2845, 0.5721], ["O", "4c", 0.2238, 0.6745, 0.1072], ["O", "4c", 0.2367, 0.1772, 0.2068]], "relaxed_in": "r²SCAN+rVV10", "starting_structure": "a measured one from the Crystallography Open Database"}, "ground_state": {"method": "r²SCAN+rVV10", "program": "our DFT code", "energy_above_hull_meV_per_atom": 13, "magnetic_order": "none"}, "notes_on_the_results": {"notes": ["Aligned by the mean electrostatic potential, HSE06's valence-band top lies 0.55 eV below r²SCAN+rVV10's, and its conduction-band bottom 0.33 eV above r²SCAN+rVV10's, whose gap is 3.25 eV with the supercell's settings. These values leave out spin–orbit coupling, which narrows the ground state's gap by 0.03 eV. Unless it is said below, a deep level stays put while those edges move, so its depth changes by that edge's shift.", "The formation energies and levels are from single points in our DFT code with r²SCAN+rVV10, at the same k-point, on the structures that VASP relaxed: the perfect cell's and the defect's at charges of +4, +3, +2, +1, 0 and −2. The elements' energies are our DFT code's too, as the chemical potentials are. The structures, the spins, the orbitals that decide which states count and the relaxation that follows a capture are VASP's. So are r²SCAN's own gap and band edges above, and the energy by which the perfect crystal traps a carrier, which therefore compares only roughly with the energies here. Any other structure's energy is VASP's, plus the two codes' difference at the nearest of those charges.", "At a charge of 0, with four unpaired electrons and 94% of the atoms' spin on one Fe, it has 6 O at 2.05 to 2.19 Å, where Zn had 6 O at 2.02 to 2.21 Å. At a charge of +1, with five unpaired electrons and 85% of the atoms' spin on one Fe, it has 6 O at 1.95 to 2.13 Å, where Zn had 6 O at 2.02 to 2.21 Å. At a charge of +2, with four unpaired electrons and 87% of the atoms' spin on one Fe, it has 6 O at 1.84 to 2.12 Å, where Zn had 6 O at 2.02 to 2.21 Å. At a charge of +3, with three unpaired electrons and 86% of the atoms' spin on one Fe, it has 6 O at 1.82 to 1.95 Å, where Zn had 6 O at 2.02 to 2.21 Å.", "These energies put the crystal 13 meV per atom above its competing phases of other formulas, which is within the functional's error, so it is taken as level with them, which narrows the chemical potentials' range or fixes them.", "At a charge of 0 the defect can capture a hole from the valence-band top, which frees 2.71 eV. The atoms then move, by 2.1 amu^½ Å in mass-weighted distance, and give 0.68 eV to phonons, so the emission peaks at 2.03 eV. Of that relaxation, 0.30 eV is the correction for the cell's size, mostly for the ions' polarisation beyond it. The motion and its forces are only those within the cell. By the forces that set off that motion, the phonons' mean energy is 69 meV, and so the Huang–Rhys factor is 9.8. That makes the band 0.51 eV wide at half its height in the cold, and 0.54 eV at 300 K. The two states' parabolas cross 1.5 eV up, which is the classical barrier to capture without light. Any error in HSE06's gap passes into these energies. Stiff modes rule the phonons' mean energy, so the Huang–Rhys factor is a lower bound. This isn't the light of a transition within Fe's own d or f shells, which wasn't calculated. The hole is taken from its band's edge, though by this method it first traps itself in this crystal, by 0.52 eV, which would lower the zero-phonon line by as much. In our tests in GaN, this method's emission peaks were 0.15 to 0.9 eV too low.", "Where Fe has a partly filled d or f shell, its levels are less sure, since r²SCAN misplaces such a shell. That near the valence-band top, and at so high a charge, (+3/+2) may not lie in the gap at all, given the error of the correction for the cell's size.", "With the Fermi level at the valence-band top, the formation energy is 11.20 eV at a charge of −2. By these runs that charge is never stable, and in a larger cell the defect may not keep it.", "O₂ is taken as no richer than at 1000 K and 1 bar, and all else is at 0 K. With the Fermi level less than 2.25 eV above the valence-band top its energy is below zero, so it would form until it had pushed the Fermi level back.", "At a charge of +4, where it isn't stable, the last carriers may be the band's own, which only so small a cell holds near the defect. The level (+3/+2) lies inside r²SCAN's own valence band, and would leave the gap if it moved with that edge to HSE06's. The level (+2/+1) lies inside r²SCAN's own valence band, and would leave the gap if it moved with that edge to HSE06's. By this method, the last hole at a charge of +3 and +2 is bound hardly more deeply, if at all, than one that traps itself in the perfect crystal, which gains 0.52 eV with its self-interaction avoided. So it may belong or pass to the host, and those charges may not be stable. The charge +2 is stable by only 0.12 eV, which is within this method's error, so it may not be stable at all. An electron that might trap itself beside it wasn't sought. Only the nearest neighbours are listed, so longer bonds may be left out. In such a compound of Mo, HSE06's gap may be too wide as well as too narrow, and the levels' depths err with it. The edges' error also passes into the formation energies of charged states, and of those with a shallow or localised carrier."]}, "run_times": {"this_property": ["Our DFT code, r²SCAN single point, 2 runs (18 atoms): 11 s (48 k-points) and 30 s (150 k-points) on 4 vCPUs (Intel Xeon 6975P-C).", "Our DFT code, r²SCAN single point with band energies (18 atoms, 48 k-points, bands at 71 k-points): 10 s on 16 vCPUs (AMD EPYC).", "Our DFT code, r²SCAN single point with band energies, 3 runs (18 atoms): from 12 s (48 k-points, bands at 17 k-points) to 40 s (48 k-points, bands at 46 k-points) on 4 vCPUs (Intel Xeon), summing to 71 s.", "Our DFT code, HSE06 single point with band energies (18 atoms, 24 k-points, bands at 7 k-points): 1.7 min on 16 vCPUs (AMD EPYC).", "Our DFT code, r²SCAN DFPT Γ-point phonons, permittivity and Born charges with their ground state (18 atoms, 48 k-points, further k-points of its own for the field's response): 4.5 min on 4 vCPUs (Intel Xeon Platinum 8488C).", "pydefect, finite-size charge corrections, 43 runs: 2 to 3 s each on 4 vCPUs, summing to 98 s.", "Our DFT code, r²SCAN+rVV10 single point, 7 runs (72 atoms, 1 k-point): from 33 s (charged cell) to 5.3 min on 4 vCPUs (Intel Xeon), summing to 11 min.", "Our DFT code, r²SCAN+rVV10 single point with band energies (18 atoms, 72 k-points, bands at 4 k-points): 4.1 min on 4 vCPUs (Intel Xeon).", "Its runs, timed or not, include those on the perfect crystal, and any on an element, but not those behind its hull of competing phases."]}}